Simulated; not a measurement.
{"formula": "BaCoF4", "space_group": "I4/mcm", "property": "effective masses", "method": {"name": "r²SCAN+U without spin–orbit coupling or phonons, as the bare bands' conductivity masses, averaged over each edge's carriers at 300 K", "program": "The DFT code and BoltzTraP2 26.3.1"}, "notes": ["A carrier's mass is the harmonic mean over directions.", "The distance to the next band is the least at one k-point, among the states within 0.1 eV of the edge.", "A density-of-states mass is that of one band with both spins which would hold as many carriers.", "The moments are held in their order, which a real crystal may have lost at 300 K. Another order, even of nearly the same energy, can halve or double a heavy mass.", "Values are capped at 50 mₑ. A heavier mass is only rough, and the interpolation's noise can make it far too light.", "These masses can depend strongly on the U, and with the same U two codes differed by a quarter in one of our tests. Real carriers in such a crystal may hop as small polarons, which are left out.", "The remaining notes are on the crystal's structure and ground state.", "In our tests on five chlorides and bromides, the gap in r²SCAN with a U was up to 1.5 eV too narrow. We have tested no fluoride, whose gap may be several eV too narrow.", "r²SCAN+U can choose the wrong magnetic order, or give one to a crystal that really has none."], "caution": "Some of these results are doubtful; see the notes after them.", "values": {"electron_mass_mₑ": 5.2, "electron_masses_by_direction_mₑ": {"in the ab plane": 5.8, "along c": 4.2}, "electron_density_of_states_mass_mₑ": 2.1, "effective_density_of_conduction_states_at_300_K_per_cm3": 7.9e+19, "conduction_bottom_at": "Γ", "distance_to_the_next_conduction_band_of_its_spin_eV": 0.03, "distance_to_the_conduction_bottom_of_the_other_spin_eV": 0.78, "hole_mass_mₑ": 12, "hole_masses_by_direction_mₑ": {"in the ab plane": 8.4, "along c": "over 50"}, "hole_density_of_states_mass_mₑ": 7.2, "effective_density_of_valence_states_at_300_K_per_cm3": 4.9e+20, "valence_top_at": "Γ", "distance_to_the_next_valence_band_of_its_spin_eV": 0.13, "distance_to_the_valence_top_of_the_other_spin_eV": 0.36}, "structure": {"cell": {"a": 5.964, "c": 11.25}, "sites": [["Ba", "4a", 0, 0, 0.25], ["Co", "4d", 0, 0.5, 0], ["F", "16l", 0.1672, 0.6672, 0.12]], "relaxed_in": "r²SCAN+U (U = 2.3 eV on Co)", "starting_structure": "a calculated one from the Alexandria database"}, "ground_state": {"method": "r²SCAN+U", "program": "dft", "energy_above_hull_meV_per_atom": 111, "magnetic_order": "ferromagnetic", "kind_of_order_is_decided_in_this_method": false}, "notes_on_the_results": {"notes": ["Holes, whose edge lies at Γ: 8.45 mₑ in the ab plane and 60 along c, with a harmonic mean of 11.8. Their density-of-states mass, that of one band with both spins which would hold as many carriers as all their valleys do, is 7.25 mₑ. At the edge's own wavevector, the next band of its spin lies 0.44 eV lower. Among the states within 0.1 eV of the edge, that vertical distance falls to about 0.13 eV. The other spin's edge lies about 0.36 eV lower.", "The remaining notes are on the crystal's structure and ground state.", "Another structure of this formula, a measured one (COD 4103704) in space group Cmc2_1, lies 109 meV per atom below the crystal.", "The magnetic order is undecided, since the lowest states are too close to rank with confidence.", "The gap depends on the order: in r²SCAN+U and on the same k-points, another state, with opposed spins and no net moment, has a gap that is 0.10 eV wider."], "on_the_method": {"known_error": "We have no test on magnets or on bands as narrow as its electrons' and holes', whose masses depend strongly on the functional and the U, and whose real carriers often hop as small polarons."}}, "run_times": {"this_property": ["r²SCAN+U single point with band energies, 5 runs (12 atoms, 200 k-points, spin-polarised): from 15 s (bands at 30 k-points) to 68 s (bands at 320 k-points) on 16 vCPUs (AMD EPYC), summing to 3.1 min.", "BoltzTraP2, band interpolation and Boltzmann transport (12 atoms, 8 bands, 160 irreducible k-points): 6 s on 4 vCPUs (AMD EPYC).", "Together these used 50 vCPU-minutes."]}}